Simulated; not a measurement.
{"formula": "Ga2CrNpO8", "space_group": "Cmmm", "property": "relaxed structure and formation energy", "method": {"name": "r²SCAN", "program": "dft", "known_error": "On compounds of Pa to Cm in our tests, with or without rVV10, it missed over 50 measured formation enthalpies by 0.07 to 0.08 eV per atom and 147 volumes by 2.2% on average."}, "notes": ["A learned potential took the relaxation's first steps, and DFT finished it. No distortion of lower symmetry was looked for, except any that an order of spins or orbitals brings, so the crystal may be unstable against one.", "The values with spin–orbit coupling rest on a further run, with no atom moved and the spins started along c. All the others leave it out. With Pa to Cm we haven't tested the coupling's effect on the formation energy against measurement, and it can differ much between functionals and between programs.", "The hull is built from a list of measured and predicted phases of these elements, in the same method. Most of those were relaxed by a learned potential and then loosely by DFT, which in a few left the potential's cell as it was.", "In our tests the cohesive energies of 22 transition metals missed by 0.4 eV per atom on average, and a compound carries its elements' errors in proportion.", "In our tests the cohesive energies of Th to Cm missed by up to 1 eV per atom.", "A label such as O1 counts that element's sites, in the structure's order.", "Our list of phases has no other structure of this formula, so none was compared.", "A partly filled 5f shell has several states in r²SCAN, and a calculation can end in one that is up to 0.1 eV per atom above the lowest, with another gap and another ranking of the magnetic orders.", "The moments on neptunium are the spins alone, without the orbital moment, which opposes the spin and is usually as large or larger. The real moments on neptunium, and their order, may be quite different, or they may vanish.", "Neptunium has no stable isotope, so this crystal is radioactive.", "Its gap is called direct or indirect in the zone of the magnetic cell, which is twice as large as the crystal's primitive cell and folds its bands. r²SCAN puts the filled 5f levels of neptunium too high and the empty ones too low, so the real gap may be much wider than r²SCAN's, as it was by 1.5 to 2 eV in our tests of three dioxides.", "r²SCAN can choose the wrong magnetic order, or give one to a crystal that really has none."], "caution": "Some of these results are doubtful; see the notes after them.", "values": {"formation_energy_eV_per_atom": -2.343, "energy_above_hull_meV_per_atom": 63, "cohesive_energy_eV_per_atom": 5.36, "band_gap_eV": 0.67, "gap_is_direct": true, "least_direct_gap_eV": 0.67, "density_g_per_cm3": 7.14, "volume_Å3_per_atom": 10.78, "magnetic_order": "antiferromagnetic", "kind_of_order_is_decided_in_this_method": false, "net_moment_μB_per_formula_unit": 0.0, "formation_energy_with_spin_orbit_eV_per_atom": -2.369, "band_gap_with_spin_orbit_eV": 0.66, "dimensions_of_bonding": 3, "is_polar": false, "nearest_neighbours_Å": {"Cr–O": 1.88, "Ga–O": 1.96, "Np–O": 2.02}, "neighbours": {"Ga": "6 O (2 at 1.96, 2 at 1.98 and 2 at 2.02 Å) [GaO₆ octahedron, angles 72 to 101°]", "Cr": "6 O (2 at 1.88 and 4 at 1.94 Å) [CrO₆ octahedron, angles 84 to 96°]", "Np": "6 O (2 at 2.02 and 4 at 2.08 Å) [NpO₆ octahedron, angles 77 to 103°]", "O1": "1 Cr at 1.88 Å and 2 Ga at 1.96 Å", "O2": "1 Np at 2.02 Å and 2 Ga at 2.02 Å", "O3": "1 Cr at 1.94 Å, 1 Ga at 1.98 Å and 1 Np at 2.08 Å"}, "shortest_distances_of_other_pairs_Å": {"Ga–Ga": 2.88, "Cr–Np": 3.07, "Ga–Cr": 3.52, "Ga–Np": 3.6}, "lowest_mixture_of_other_formulas": [{"formula": "Ga2O3", "space_group": "C2/m", "share_of_atoms": 0.417, "formation_energy_eV_per_atom": -2.087, "structure_is_from": "the Materials Project"}, {"formula": "NpO3", "space_group": "I4/mcm", "share_of_atoms": 0.333, "formation_energy_eV_per_atom": -2.971, "structure_is_by_analogy": true}, {"formula": "CrO2", "space_group": "P4_2/mnm", "share_of_atoms": 0.25, "formation_energy_eV_per_atom": -2.185, "structure_is_from": "the Materials Project"}], "energy_above_that_mixture_meV_per_atom": 63}, "structure": {"cell": {"a": 6.426, "b": 6.56, "c": 6.14}, "sites": [["Ga", "4k", 0, 0, 0.2343], ["Cr", "2b", 0.5, 0, 0], ["Np", "2c", 0.5, 0, 0.5], ["O", "4g", 0.2078, 0, 0], ["O", "4h", 0.1859, 0, 0.5], ["O", "8n", 0, 0.3025, 0.2354]], "relaxed_in": "r²SCAN", "before_relaxation": {"source": "a calculated one from the Alexandria database", "space_group": "Cmmm", "cell": {"a": 6.592, "b": 6.796, "c": 6.156}, "sites": [["Ga", "4k", 0, 0, 0.2336], ["Cr", "2b", 0.5, 0, 0], ["Np", "2c", 0.5, 0, 0.5], ["O", "4g", 0.1969, 0, 0], ["O", "4h", 0.1872, 0, 0.5], ["O", "8n", 0, 0.3075, 0.2499]]}}, "notes_on_the_results": {"notes": ["Through its 6 O, Ga shares edges with 2 Ga, and corners with 4 Cr and 4 Np. Through its 6 O, Cr shares edges with 2 Np, and corners with 8 Ga. Through its 6 O, Np shares edges with 2 Cr, and corners with 8 Ga.", "The formation energy is relative to α-Ga, antiferromagnetic bcc Cr, α-Np and O₂ molecules.", "The magnetic order is undecided, since the lowest states are too close to rank with confidence.", "The gap depends on the order: in r²SCAN and on the same k-points, another state, with a net moment of 3.0 μB per formula unit, has a gap that is 0.31 eV narrower.", "Spin–orbit coupling changes the gap by at most a third, and on average narrows the direct gaps by under a third of the least one, so the bands are taken not to be inverted by it."]}, "run_times": {"relaxation_and_ground_state": ["The learned potential PET-OMat, first guess at the structure, which DFT may not use (12 atoms): 15 s on 4 vCPUs (Intel Xeon).", "r²SCAN single point, 16 runs: from 12 s (12 atoms, 96 k-points, light settings) to 75 s (12 atoms, 300 k-points, spin-polarised) on 4 vCPUs (Intel Xeon), summing to 11 min.", "r²SCAN single point, 26 runs (spin-polarised): from 12 s (24 atoms, 54 k-points, light settings) to 1.7 min (48 atoms, 24 k-points, light settings) on 16 vCPUs (Intel Xeon), summing to 17 min.", "r²SCAN relaxation (12 atoms, 300 k-points, spin-polarised, 10 steps): 1.9 min on 16 vCPUs (Intel Xeon).", "r²SCAN single point with band energies, 3 runs (24 atoms, spin-polarised): from 28 s (144 k-points, bands at 15 k-points) to 67 s (144 k-points, bands at 153 k-points) on 16 vCPUs (Intel Xeon), summing to 2.6 min.", "r²SCAN+SOC single point with band energies, 2 runs (24 atoms, 48 k-points): 3.2 min (bands at 13 k-points) and 59 min (with a search for the band edges over many further k-points) on 16 vCPUs (Intel Xeon).", "Together these used 23 vCPU-hours."]}}